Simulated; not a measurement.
{"formula": "Zr3Ti2Si3", "space_group": "P6_3/mcm", "property": "magnetic ground state among collinear orders", "method": {"name": "r²SCAN", "program": "dft", "known_error": "On metals with no moment on V to Ni or in an f shell in our tests, it told rightly whether a magnet has a net moment or is an antiferromagnet in 4 of 7, gave moments to 7 of 18 that have no magnetic order, and made weak magnets' moments several times too large. Its competing phases and elements may have used any of our builds. Put on one zero, their energies agreed within 0.13 meV per atom in nine of ten, but about one magnetic run in fifty ended in another state."}, "notes": ["The moments are spins alone, and a site's is that within a sphere whose radius is about 0.4 of its atom's shortest bond."], "caution": "Some of these results are doubtful; see the notes after them.", "values": {"magnetic_order": "antiferromagnetic", "kind_of_order_is_decided_in_this_method": true, "net_moment_μB_per_formula_unit": 0.0, "site_moments_μB": {"Ti": [0.27, -0.27]}, "list_of_orders": [{"order": "the ground state's order (spins opposed in half of the Ti–Ti pairs at 2.66 Å and none at 4.50 Å)", "energy_meV_per_magnetic_atom": -3.7}, {"order": "spins opposed in half of the Ti–Ti pairs at 2.66 Å and 1/3 at 4.50 Å", "energy_meV_per_magnetic_atom": -1.6}, {"order": "parallel spins (0.1 μB on Ti)", "energy_meV_per_magnetic_atom": 0}, {"order": "no moments", "energy_meV_per_magnetic_atom": 0.8}]}, "structure": {"cell": {"a": 7.792, "c": 5.332}, "sites": [["Zr", "6g", 0.2525, 0, 0.25], ["Ti", "4d", "1/3", "2/3", 0], ["Si", "6g", 0.6025, 0, 0.25]], "relaxed_in": "r²SCAN", "starting_structure": "a calculated one from the Materials Project"}, "ground_state": {"method": "r²SCAN", "program": "dft", "energy_above_hull_meV_per_atom": 0}, "notes_on_the_results": {"notes": ["By their coarse meshes of k-points, the list's energies can be several meV off.", "Spins are opposed in half of the Ti–Ti pairs at 2.67 Å. The spins form (001) layers 2.7 Å apart, two up and two down. Only some starts reach its moments, and DFT often gives such a metal moments that the real one lacks, so this one's may not be real.", "This is the lowest state found from 14 collinear starts. The list's distances and energies, per Ti, are from rougher runs with fewer k-points, on the structure relaxed from parallel spins. With the two compared states relaxed and with the full k-points, this state lies 4.7 meV per Ti below the state without moments. The list leaves out further states, from +4.1 up."]}}